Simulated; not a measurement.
{"formula": "LiFeGaF6", "space_group": "P4_2nm", "property": "electric field gradients and quadrupole couplings", "method": {"name": "r²SCAN+U (U = 2.5 eV on Fe)", "program": "dft", "known_error": "In our tests on 74 crystals, none a known magnet or with a U, 83 quadrupole couplings lay typically 10% from the measured ones, but small ones can be far off, and in four salts with nearly degenerate d orbitals Fe's Mössbauer splittings were mostly 1.6 to 3 times too large."}, "notes": ["The gradients are for atoms at rest. Vzz is the tensor's principal value of largest size. A coupling is the size of eQVzz/h, for the isotope's tabulated quadrupole moment Q (Stone, IAEA, INDC(NDS)-0833, 2021). A site's number counts its element's sites in the structure's order.", "The gradients are those of the magnetic state, whose order, uneven filling of the orbitals or slight distortion can give a site a gradient or an asymmetry that the structure's symmetry forbids. Where it makes a site's atoms differ, the largest is given. An NQR line leaves out the hyperfine field of that order, which would split it.", "The remaining notes are on the crystal's structure and ground state.", "In our tests on five chlorides and bromides, the gap in r²SCAN with a U was up to 1.5 eV too narrow. We have tested no fluoride, whose gap may be several eV too narrow.", "r²SCAN+U can choose the wrong magnetic order, or give one to a crystal that really has none."], "caution": "Some of these results are doubtful; see the notes after them.", "structure": {"cell": {"a": 4.63, "c": 9.223}, "sites": [["Li", "2a", 0, 0, 0], ["Fe", "2a", 0, 0, 0.3293], ["Ga", "2a", 0, 0, 0.6626], ["F", "4c", 0.1915, 0.1915, 0.8191], ["F", "4c", 0.1954, 0.1954, 0.5103], ["F", "4c", 0.2122, 0.2122, 0.1596]], "relaxed_in": "r²SCAN+U (U = 2.5 eV on Fe)", "starting_structure": "a calculated one from the Alexandria database"}, "values": {"sites": {"Li": {"Vzz_1e21_V_per_m2": -0.062, "asymmetry": 0.42, "isotope": "7Li", "quadrupole_coupling_size_MHz": 0.06, "highest_NQR_line_MHz": 0.031}, "Fe": {"Vzz_1e21_V_per_m2": 18.9, "asymmetry": 0.17}, "Ga": {"Vzz_1e21_V_per_m2": 2.24, "asymmetry": 0.35, "Vzz_axis": "at right angles to c", "isotope": "69Ga", "quadrupole_coupling_size_MHz": 9.25, "highest_NQR_line_MHz": 4.72}, "F1": {"Vzz_1e21_V_per_m2": 9.38, "asymmetry": 0.56}, "F2": {"Vzz_1e21_V_per_m2": 7.72, "asymmetry": 0.97}, "F3": {"Vzz_1e21_V_per_m2": 9.96, "asymmetry": 0.49}}}, "ground_state": {"method": "r²SCAN+U", "program": "dft", "energy_above_hull_meV_per_atom": 0, "magnetic_order": "antiferromagnetic", "kind_of_order_is_decided_in_this_method": false}, "notes_on_the_results": {"notes": ["By Löwdin's projections, Ga's p orbital along the axis of Vzz holds 0.36 electrons, and the two across it 0.38 each on average. These counts move charge from anions to cations, so they compare only between sites with like neighbours, and to about 0.03 electron. In our tests an imbalance of under 0.2 electron followed the gradient poorly.", "Where the asymmetry is near 1, Vzz's sign and axis say little.", "The remaining notes are on the crystal's structure and ground state.", "The magnetic order is undecided, since the lowest states are too close to rank with confidence.", "The gap depends on the order: in r²SCAN+U and on the same k-points, another state, with a net moment of 4.0 μB per formula unit, has a gap that is 0.17 eV narrower.", "The electrons with a U may settle in several states, and this is the lowest that a search found in this cell."]}, "run_times": {"this_property": ["r²SCAN+U single point with electric field gradients (36 atoms, 96 k-points, spin-polarised): 2.1 min on 16 vCPUs (Intel Xeon).", "r²SCAN+U single point (36 atoms, 96 k-points, spin-polarised): 2.7 min on 16 vCPUs (Intel Xeon).", "Together these used 77 vCPU-minutes."]}}